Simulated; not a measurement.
{"material": "amorphous SiO₂/largely crystalline HfO₂ with an oxide layer of Al", "family": "dipole layers between amorphous silica and largely crystalline hafnia", "design": {"dopant": "Al", "codopant": null, "share": 50}, "added_cations_1e14_per_cm2": {"Al": 7.26}, "method": "Learned potentials made this structure. NEP89 quenched the two films, and PET-MAD relaxed them, and then, with every mass set to 25 u, melted the middle of the stack at 5000 K, held it at 3200 K for 4.5 ps, cooled it to 1400 K in 9 ps and then to 100 K, and relaxed it. r²SCAN at 500 eV (PAW, Γ point, dipole correction) then relaxed it for up to 12 steps, towards 0.12 eV/Å. Atoms tagged 0 stayed where the potentials put them, and those tagged 2 moved as one body. The undoped stacks' and crystalline oxides' values were calculated beforehand in the DFT code, with the same PAW files. A threshold shift is the vacuum step of a blank, which is the same stack with a layer of HfO₂, less this stack's.", "check_against_measurements": "This method missed its check: for six elements, differences between mean shifts were 0.32 V off, where 0.25 was allowed and predicting no change gives 0.44. That supports a large change's direction, and not its size. The other quantities are unchecked. Measured with Al alone, in other stacks: +40 mV for each 10¹⁴/cm² (Suarez-Segovia et al., IEEE Electron Device Letters), and +0.12 V for 0.56 nm of its oxide (Zheng et al., IEEE Transactions on Electron Devices, 2022).", "limits": "There is no silicon channel, gate metal or fixed charge, and the layer was put at the interface by hand. The potentials have no explicit long-range electrostatics. PET-MAD's energies favour large dipoles more than r²SCAN's do, so it probably exaggerates differences between layers. The slab's free faces can set its gap. The melt's height is fixed by an assumed volume for each oxide, which the added thickness mostly repeats.", "note": "This is one small glass. Its step scatters from glass to glass by 0.6 to 1.2 V, depending on the layer, so only the mean of many is a prediction. A state's shares are as the DFT code divides it among the atoms, and another division would give other shares.", "zero_of_the_shifts": "The blank only adds HfO₂ to HfO₂, which should shift nothing, yet its vacuum step lies 0.26 ± 0.05 V from that of the stack with no layer, for an unknown cause. So the zero of these shifts is unsure by about that much, and those from the blank were mostly more negative than the measured ones.", "threshold_shift_of_all_cells_V": {"mean": 0.183, "standard_error": 0.08, "cells": 128, "mean_from_the_stack_with_no_layer": 0.448}, "r2SCAN": {"vacuum_step_hafnia_less_silica_eV": -1.849, "slab_gap_eV": 3.756, "highest_filled_state_shares": {"Si": 0.0, "O": 0.95, "Hf": 0.02, "Al": 0.03}, "lowest_empty_state_shares": {"Si": 0.0, "O": 0.4, "Hf": 0.6, "Al": 0.0}, "threshold_shift_V": -0.068, "largest_force_left_eV_per_angstrom": 0.09, "dopants": {"Al": {"effective_coordination_number": 4.16, "oxygen_bond_angstrom": 1.788, "share_of_its_oxygens_on_Si": 0.32, "share_of_its_oxygens_on_Hf": 0.5}}, "Si_O_Si_bridges": 45, "oxygens_on_one_Si": 6, "O_O_bonds": 0}, "structure_from_the_learned_potentials": {"cell_angstrom": [10.5, 10.5, 28.0], "elements": "Si Si O O Si O Si O O O O O Si O O O Si O O O O Si O O Si O O O O O Si O O O O O O Si O O Si O O O Si O O O O O O Si O Si O O O Si O Si Si O Si Si Si Si Si O Si O Si O O O O Hf O Hf O O Hf O O Hf Hf Hf O Hf Hf O Hf O O O O O O O O Hf Hf O O O Hf Hf O Hf O O O O O Hf O O Hf Hf O O O Hf O O O O O Hf O O O Hf Hf O O O O Hf Hf Hf O O O O Al O O O O Al O Al O Al O O Al Al O O O Al O Al", "tags": "11101100101010010100111100111001100011101110011100100000011110100000011022212222111112112111122221212221221222112112221111211121112221221121212111111111111111111111", "positions_angstrom": [[10.128, 8.284, 11.191], [9.52, 5.633, 12.285], [9.504, 7.82, 9.775], [8.092, 8.083, 7.618], [0.111, 2.383, 8.863], [8.403, 10.046, 14.47], [3.524, 4.917, 7.643], [3.116, 3.634, 6.699], [2.791, 0.536, 10.402], [4.098, 6.416, 5.151], [4.228, 4.422, 11.84], [0.769, 2.7, 5.722], [1.192, 0.421, 10.695], [2.774, 8.664, 6.121], [2.64, 6.227, 7.284], [7.458, 1.795, 9.796], [5.498, 5.743, 5.784], [10.428, 3.37, 10.134], [1.29, 6.825, 5.196], [4.812, 10.078, 5.715], [4.976, 9.403, 10.163], [4.438, 5.109, 10.394], [1.878, 5.802, 13.874], [4.45, 3.092, 14.177], [6.309, 0.128, 5.91], [5.06, 5.32, 7.29], [6.877, 8.3, 13.414], [6.014, 4.799, 10.001], [3.48, 4.512, 9.211], [6.863, 2.955, 7.353], [2.055, 2.389, 6.678], [5.074, 1.501, 9.175], [4.632, 8.144, 12.393], [10.346, 6.828, 7.537], [1.585, 2.335, 8.237], [8.13, 5.674, 8.631], [3.09, 8.303, 14.73], [7.308, 1.769, 11.482], [6.209, 2.744, 12.146], [6.619, 6.899, 5.727], [10.251, 2.779, 11.63], [0.101, 0.864, 9.512], [9.037, 9.002, 12.103], [3.594, 10.123, 8.15], [2.75, 7.057, 5.89], [6.653, 7.275, 10.543], [8.394, 5.318, 11.18], [7.142, 0.267, 12.131], [6.418, 1.572, 5.15], [9.166, 7.465, 5.296], [8.779, 2.285, 11.974], [3.431, 10.082, 6.544], [10.021, 4.987, 5.785], [7.791, 7.989, 6.01], [2.642, 0.963, 6.18], [6.151, 4.342, 5.176], [6.517, 0.387, 7.495], [5.116, 7.933, 10.896], [0.843, 9.364, 11.039], [4.16, 0.176, 9.537], [5.282, 3.848, 13.0], [9.66, 3.036, 7.705], [7.262, 5.8, 10.086], [9.029, 7.041, 8.457], [10.364, 6.546, 5.926], [6.956, 3.012, 5.72], [6.589, 1.735, 8.38], [8.534, 3.008, 5.323], [9.867, 3.431, 6.131], [10.488, 4.187, 12.567], [7.842, 9.578, 13.021], [7.341, 9.453, 5.457], [6.049, 7.414, 22.844], [8.441, 9.163, 20.836], [3.242, 0.413, 22.791], [5.623, 3.86, 17.593], [5.72, 2.164, 21.033], [9.858, 0.41, 21.322], [6.048, 0.414, 22.844], [3.192, 9.165, 20.834], [0.405, 7.532, 17.542], [9.52, 2.048, 17.147], [1.452, 2.025, 17.382], [2.933, 2.204, 18.722], [0.313, 3.698, 17.101], [7.193, 9.163, 22.421], [1.782, 7.459, 19.08], [8.177, 2.138, 18.688], [4.607, 7.414, 21.317], [1.999, 6.386, 16.837], [2.934, 9.164, 18.774], [10.142, 4.485, 15.279], [6.842, 9.206, 16.965], [5.72, 5.663, 21.032], [3.191, 2.165, 20.835], [0.8, 0.41, 22.847], [3.191, 5.667, 20.835], [4.325, 3.83, 19.186], [8.49, 3.915, 22.796], [8.253, 5.59, 18.708], [1.945, 5.661, 22.422], [6.049, 3.915, 22.846], [0.47, 9.162, 21.034], [8.04, 7.206, 15.607], [7.194, 5.663, 22.422], [1.944, 2.161, 22.422], [9.584, 3.854, 19.046], [7.194, 2.163, 22.422], [0.799, 3.912, 22.85], [3.24, 3.913, 22.79], [6.88, 5.434, 17.138], [4.373, 7.45, 19.052], [8.441, 2.165, 20.837], [5.667, 7.174, 17.216], [4.161, 9.264, 17.171], [3.241, 7.414, 22.793], [9.857, 7.411, 21.322], [4.608, 3.915, 21.318], [4.374, 0.535, 19.036], [4.152, 2.321, 16.972], [7.022, 0.346, 18.869], [2.969, 5.784, 18.62], [0.469, 5.662, 21.035], [6.7, 2.137, 17.144], [1.824, 4.12, 18.515], [9.567, 7.488, 19.187], [0.468, 2.162, 21.037], [5.612, 0.378, 17.322], [7.049, 3.85, 19.049], [1.814, 0.385, 19.125], [0.801, 7.411, 22.847], [1.946, 9.16, 22.421], [9.857, 3.911, 21.323], [7.075, 7.359, 18.767], [8.49, 7.414, 22.796], [8.49, 0.412, 22.794], [9.562, 0.378, 19.197], [8.11, 9.109, 18.78], [4.608, 0.415, 21.319], [0.368, 0.407, 17.654], [5.719, 9.164, 21.031], [5.516, 7.186, 15.194], [8.441, 5.666, 20.837], [0.224, 7.42, 15.429], [8.213, 8.958, 15.786], [0.018, 6.838, 11.869], [4.185, 6.718, 10.304], [5.06, 10.06, 14.995], [2.583, 0.768, 15.324], [3.278, 2.36, 15.288], [1.516, 9.262, 17.191], [1.965, 7.0, 15.074], [9.717, 5.768, 17.272], [4.965, 8.494, 14.063], [8.758, 5.995, 13.661], [9.414, 9.226, 17.136], [6.945, 6.583, 14.163], [9.473, 6.143, 15.378], [0.834, 1.576, 11.862], [4.42, 5.536, 17.237], [1.841, 3.388, 15.356], [1.047, 4.382, 14.192], [6.191, 5.083, 13.55], [3.38, 9.797, 15.566]]}, "structure_after_r2SCAN": {"cell_angstrom": [10.5, 10.5, 28.0], "elements": "Si Si O O Si O Si O O O O O Si O O O Si O O O O Si O O Si O O O O O Si O O O O O O Si O O Si O O O Si O O O O O O Si O Si O O O Si O Si Si O Si Si Si Si Si O Si O Si O O O O Hf O Hf O O Hf O O Hf Hf Hf O Hf Hf O Hf O O O O O O O O Hf Hf O O O Hf Hf O Hf O O O O O Hf O O Hf Hf O O O Hf O O O O O Hf O O O Hf Hf O O O O Hf Hf Hf O O O O Al O O O O Al O Al O Al O O Al Al O O O Al O Al", "tags": "11101100101010010100111100111001100011101110011100100000011110100000011022212222111112112111122221212221221222112112221111211121112221221121212111111111111111111111", "positions_angstrom": [[10.228, 8.3, 11.107], [9.614, 5.629, 12.161], [9.513, 7.865, 9.736], [8.092, 8.083, 7.618], [0.112, 2.372, 8.844], [8.521, 10.179, 14.304], [3.524, 4.917, 7.643], [3.116, 3.634, 6.699], [2.858, 0.561, 10.397], [4.098, 6.416, 5.151], [4.282, 4.469, 11.807], [0.769, 2.7, 5.722], [1.258, 0.427, 10.658], [2.774, 8.664, 6.121], [2.64, 6.227, 7.284], [7.526, 1.828, 9.738], [5.498, 5.743, 5.784], [10.471, 3.372, 10.103], [1.29, 6.825, 5.196], [4.812, 10.078, 5.715], [5.054, 9.409, 10.082], [4.467, 5.123, 10.343], [2.097, 5.88, 13.642], [4.675, 3.183, 14.115], [6.309, 0.128, 5.91], [5.06, 5.32, 7.29], [7.019, 8.371, 13.253], [6.035, 4.775, 9.966], [3.476, 4.502, 9.207], [6.863, 2.955, 7.353], [2.055, 2.389, 6.678], [5.104, 1.515, 9.18], [4.736, 8.13, 12.285], [10.346, 6.828, 7.537], [1.585, 2.335, 8.237], [8.13, 5.674, 8.631], [3.294, 8.396, 14.555], [7.393, 1.819, 11.404], [6.303, 2.804, 12.047], [6.619, 6.899, 5.727], [10.328, 2.78, 11.594], [0.122, 0.856, 9.509], [9.189, 9.078, 12.024], [3.594, 10.123, 8.15], [2.75, 7.057, 5.89], [6.714, 7.257, 10.483], [8.447, 5.284, 11.122], [7.216, 0.302, 11.988], [6.418, 1.572, 5.15], [9.166, 7.465, 5.296], [8.854, 2.311, 11.948], [3.431, 10.082, 6.544], [10.021, 4.987, 5.785], [7.791, 7.989, 6.01], [2.642, 0.963, 6.18], [6.151, 4.342, 5.176], [6.517, 0.387, 7.495], [5.19, 7.931, 10.786], [0.964, 9.349, 10.952], [4.201, 0.18, 9.515], [5.424, 3.934, 12.893], [9.66, 3.036, 7.705], [7.284, 5.768, 10.062], [9.029, 7.041, 8.457], [10.364, 6.546, 5.926], [6.956, 3.012, 5.72], [6.589, 1.735, 8.38], [8.534, 3.008, 5.323], [9.867, 3.431, 6.131], [10.602, 4.216, 12.47], [7.96, 9.66, 12.879], [7.341, 9.453, 5.457], [6.336, 7.525, 22.596], [8.728, 9.274, 20.589], [3.528, 0.524, 22.544], [5.88, 3.953, 17.348], [6.006, 2.275, 20.785], [10.145, 0.521, 21.074], [6.335, 0.525, 22.596], [3.478, 9.276, 20.587], [0.657, 7.646, 17.309], [9.773, 2.167, 16.894], [1.698, 2.163, 17.196], [3.192, 2.309, 18.508], [0.566, 3.82, 16.898], [7.479, 9.274, 22.174], [2.044, 7.556, 18.842], [8.437, 2.234, 18.431], [4.894, 7.525, 21.069], [2.235, 6.468, 16.596], [3.177, 9.268, 18.546], [10.379, 4.616, 15.096], [7.059, 9.291, 16.771], [6.006, 5.774, 20.784], [3.478, 2.276, 20.587], [1.086, 0.521, 22.6], [3.478, 5.778, 20.587], [4.604, 3.918, 18.947], [8.776, 4.026, 22.548], [8.498, 5.685, 18.483], [2.231, 5.772, 22.174], [6.335, 4.026, 22.598], [0.756, 9.273, 20.786], [8.24, 7.323, 15.433], [7.48, 5.774, 22.174], [2.231, 2.272, 22.174], [9.854, 3.962, 18.807], [7.48, 2.274, 22.175], [1.086, 4.023, 22.602], [3.526, 4.024, 22.542], [7.136, 5.524, 16.905], [4.646, 7.562, 18.805], [8.727, 2.276, 20.59], [5.937, 7.268, 17.022], [4.384, 9.402, 16.955], [3.527, 7.525, 22.545], [10.143, 7.522, 21.074], [4.894, 4.026, 21.07], [4.647, 0.639, 18.821], [4.383, 2.381, 16.767], [7.292, 0.458, 18.623], [3.225, 5.891, 18.373], [0.755, 5.773, 20.788], [6.949, 2.235, 16.901], [2.091, 4.238, 18.311], [9.849, 7.625, 18.954], [0.755, 2.273, 20.789], [5.853, 0.486, 17.092], [7.313, 3.946, 18.801], [2.074, 0.485, 18.877], [1.087, 7.522, 22.599], [2.232, 9.271, 22.173], [10.143, 4.022, 21.075], [7.357, 7.454, 18.555], [8.776, 7.525, 22.549], [8.777, 0.523, 22.547], [9.839, 0.489, 18.945], [8.378, 9.221, 18.552], [4.895, 0.526, 21.071], [0.642, 0.526, 17.392], [6.006, 9.275, 20.784], [5.707, 7.27, 15.028], [8.727, 5.777, 20.589], [0.446, 7.512, 15.2], [8.417, 9.062, 15.593], [0.106, 6.832, 11.738], [4.243, 6.73, 10.193], [5.25, 10.157, 14.782], [2.741, 0.853, 15.149], [3.46, 2.431, 15.13], [1.761, 9.358, 16.959], [2.182, 7.078, 14.834], [9.941, 5.897, 17.062], [5.139, 8.569, 13.902], [8.885, 6.041, 13.539], [9.649, 9.338, 16.892], [7.118, 6.664, 14.001], [9.674, 6.256, 15.195], [0.904, 1.577, 11.832], [4.677, 5.626, 17.013], [2.051, 3.483, 15.161], [1.263, 4.475, 13.997], [6.346, 5.182, 13.373], [3.57, 9.898, 15.37]]}, "run_times": ["melt and quench of 2 cells with the learned potential PET-MAD, 64 runs (164 atoms): 2,243 to 5,578 s each on 4 vCPUs (AMD EPYC, Intel Xeon).", "r²SCAN relaxation, 128 runs (164 atoms): 92 to 671 s each on 16 vCPUs (AMD EPYC, Intel Xeon).", "HSE06 single point, 4 runs (164 atoms): 344 to 856 s each on 16 vCPUs (AMD EPYC, Intel Xeon)."]}